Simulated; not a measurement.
{"formula": "ScZr3F15", "space_group": "R-3c", "property": "large polarons", "method": {"name": "r²SCAN, by Fröhlich's model and Feynman's solution of it, from the band masses, the Born charges and the vibrations at Γ", "program": "dft", "known_error": "In our tests on six simple semiconductors and halides, the electrons' coupling lay within 20% of the value that follows from measurements in five (listed by Devreese, arXiv:cond-mat/0004497) and was half of it in CuCl (whose measured phonon we took from memory), and holes, edges of d or f bands and compounds of Pb, Bi or Po weren't tested."}, "notes": ["Masses are in electron masses, at the polar phonons' energy from each band edge, and α is the Fröhlich coupling. The model leaves out short-range forces, which can trap a carrier whatever its α.", "Here k is in the reciprocal vectors of the cell that is given.", "The remaining notes are on the crystal's structure and ground state.", "The gap of a halide in r²SCAN is typically 25 to 35% too narrow, by our tests."], "values": {"electron_frohlich_coupling": 11.1, "electron_polaron_binding_meV": null, "electron_polaron_mass_m_e": null, "hole_frohlich_coupling": null, "hole_polaron_binding_meV": null, "hole_polaron_mass_m_e": null, "mean_longitudinal_polar_phonon_meV": 70}, "structure": {"cell": {"a": 12.08, "c": 11.095}, "sites": [["Sc", "6a", 0, 0, 0.25], ["Zr", "18e", 0.4308, 0, 0.25], ["F", "18e", 0.7088, 0, 0.25], ["F", "36f", 0.0547, 0.4783, 0.6235], ["F", "36f", 0.077, 0.1584, 0.1448]], "relaxed_in": "r²SCAN", "starting_structure": "a guess, made by putting other elements into another crystal's structure, and relaxing or resizing it with learned potentials"}, "ground_state": {"method": "r²SCAN", "program": "dft", "energy_above_hull_meV_per_atom": 0, "magnetic_order": "none"}, "notes_on_the_results": {"notes": ["ε∞ is 2.66 and ε₀ is 10.4, and 1/ε∞ − 1/ε₀, as a mean over directions, is 0.280. The longitudinal polar modes that screen most lie between 40 and 81 meV.", "Electrons, at Γ: the conductivity mass is 6.8, and α uses ⟨√m⟩² = 7.8. Summed over the polar modes, α is 11.11, and with a mean phonon of 69 meV the length √(ħ/2mω) is 2.7 Å. The polaron is bound by 1110 meV, and its mass is 3200. With the band's anisotropy, the coupling is taken to add to the polaron's mass as α = 13.40 would in a round band. By direction and band, the masses run from about 3.1 to 13 or more, so one mass stands for them only roughly. The polaron's binding and mass count as no value, since so strongly coupled a carrier may well trap itself and hop, which a large polaron's model doesn't describe.", "Holes, at a point near k = (0.33, 0, 0.21): their bands are flat in some direction, so they have no mass, and the model doesn't apply."]}, "run_times": {"this_property": ["r²SCAN DFPT Γ-point phonons, permittivity and Born charges with their ground state (38 atoms, 3×3×3 k-mesh, further k-points of its own for the field's response): 76 s on 16 vCPUs (Intel Xeon).", "r²SCAN single point with band energies, 2 runs (38 atoms, 3×3×3 k-mesh): 21 s (bands at 56 k-points) and 40 s (bands at 204 k-points) on 16 vCPUs (Intel Xeon).", "r²SCAN single point with band energies, 4 runs (38 atoms, 3×3×3 k-mesh): from 21 s (bands at 1 k-point) to 28 s (bands at 5 k-points) on 4 vCPUs (Intel Xeon), summing to 1.7 min.", "Together these used 43 vCPU-minutes."]}}